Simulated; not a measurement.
{"molecule": "In(NHMe)", "what": "The cross section and rate for the ionisation of (methylamido)indium by electrons, with its polarisability, in the gas", "formula": "CH4InN", "ligands": {"NHMe": "methylamido"}, "about": "Each species is calculated as one molecule in vacuum, in its lowest form found. Molecules are chosen to fill series, and some have never been made.", "series": ["The ions of M(NHMe), in the gas", "The ions of InX, in the gas", "The ions of InMeₙ(NHMe), in the gas"], "method": {"structure": "The lowest form found of the neutral, a singlet, from starts that the learned potential OrbMol-v2 proposed. It was relaxed in ωB97X-D3(BJ), in PySCF.", "cross_section": "The binary-encounter-Bethe (BEB) model of Kim and Rudd (Phys. Rev. A 50, 3954), a formula with no fitted constant, on the binding and kinetic energies of Hartree–Fock orbitals from PySCF 2.15.1. Those are in def2-TZVP. The level with the largest share (100%) of the orbital that ωB97X-D3(BJ)'s ion lacks is moved to ωB97M-V's vertical ionisation energy, as is any that lies above that, and the others keep Hartree–Fock's energies, which are often too deep. The rates depend strongly on those levels, so they're rougher than the peak. It's the total over all the ions that a collision gives, but leaves out excitation followed by autoionisation. Orbitals of like energies are listed together. Atoms beyond Ne have that basis uncontracted, and SBKJC core potentials, after Huo and Kim (Chem. Phys. Lett. 319, 576). Ionisation from those cores is left out.", "on_G₀W₀'s_levels": "The same sum, on ωB97X-D3(BJ)'s orbitals in that basis, with their binding energies from PySCF's G₀W₀ (density-fitted, by analytic continuation), and with no level moved. Each estimates a band of the photoelectron spectrum, without spin–orbit coupling, though beyond about 20 eV a real band often breaks up into satellites. Levels that DFT puts deeper than 40 eV only keep DFT's energies, and are marked so. A level's make-up is Löwdin's, in the free atoms' orbitals.", "dipole_and_polarisability": "ωB97M-V without its VV10 term, in PySCF, with all electrons in x2c-TZVPPall and diffuse functions. The polarisability is the electronic part alone, from the dipole in small static fields."}, "checks_against_measurements": ["On 13 measured peak cross sections of main-group molecules (etchants, CO2 and halides of Si, Ga, Ge and Sn), BEB on Hartree–Fock's levels is off by a mean of 1.54 Å² (20.6%), and it misses the limits that were set beforehand (20% in values, 50% in their differences, and 85% of those with the right sign). Its mean signed error is -9.8%, and its largest is 3.71 Å². Its differences between related molecules are 38% off, and 10 of the 11 that are clearly not zero have the right sign. On those 13, BEB on G₀W₀'s levels is off by 22.7%, and misses the limits too. On 7 more (alcohols, oxides of nitrogen and C2H2), which are too few to judge, the two are off by 12.5% and 20.6%, or 16.1% and 19.5% with a rough value for SiMe4.", "The rates, and the cross sections away from the peak, aren't checked.", "On 240 measured photoelectron bands up to 20 eV, of 50 small closed-shell molecules with no metal (matched in order), G₀W₀ is off by a mean of 0.24 eV (1.6%) and at most 1.0 eV, which passes the limit of 3% that was set beforehand. On 58 measured first bands of closed shells, many with heavy atoms, G₀W₀ is off by a mean of 0.15 eV (1.3%) and at most 0.5 eV, which passes the limit of 3% that was set beforehand. Radicals' aren't checked.", "On 16 measured polarisabilities (of hydrides, halides, three metallocenes and OsO4), ωB97M-V is off by a mean of 0.31 Å³ (3.6%), which passes the limit of 6% that was set beforehand, as do its trends. It had no case like this one, so this counts as unchecked."], "vertical_ionisation_energy_eV": {"ωB97M-V": 7.89, "PBE0-D3(BJ)": 7.78, "r²SCAN-D4": 7.77, "B2GP-PLYP-D3(BJ)": 7.88, "CCSD(T)": 7.95}, "Hartree–Fock_orbitals_[binding_eV,kinetic_eV,electrons]": [[8.2, 22.9, 2], [9.0, 39.1, 2, "moved to the ionisation energy"], [12.8, 32.7, 2], [14.7, 36.4, 2], [15.3, 26.7, 2], [16.7, 31.3, 2], [23.4, 41.6, 2], [27.2, 121.0, 10], [30.5, 50.3, 2], [96.6, 89.5, 6], [144.0, 59.8, 2], [305.6, 436.0, 2], [421.7, 601.9, 2]], "BEB_cross_section_Å²": {"8 eV": 0.0216, "10 eV": 0.904, "12 eV": 1.79, "15 eV": 3.0, "20 eV": 5.08, "30 eV": 7.72, "50 eV": 9.95, "70 eV": 10.3, "100 eV": 9.99, "200 eV": 7.99, "500 eV": 4.8, "1000 eV": 2.96}, "its_peak": {"eV": 70, "Å²": 10.3}, "BEB_rate_coefficient_for_Maxwellian_electrons_m³_per_s": {"kT = 2 eV": {"value": 9.1e-16, "with_the_methods'_highest_and_lowest_ionisation_energies": [8.9e-16, 9.5e-16]}, "kT = 3 eV": {"value": 4.9e-15, "with_the_methods'_highest_and_lowest_ionisation_energies": [4.8e-15, 5e-15]}, "kT = 5 eV": {"value": 2.2e-14, "with_the_methods'_highest_and_lowest_ionisation_energies": [2.2e-14, 2.2e-14]}, "kT = 10 eV": {"value": 8.7e-14, "with_the_methods'_highest_and_lowest_ionisation_energies": [8.7e-14, 8.8e-14]}}, "on_G₀W₀'s_levels": {"G₀W₀_levels_[binding_eV,kinetic_eV,electrons,make-up]": [[8.1, 39.7, 2, "78% N 2p"], [8.5, 29.0, 2, "50% In 5s, 20% N 2p"], [12.3, 30.8, 2, "26% In 5s, 26% H 1s"], [13.8, 36.9, 2, "41% N 2p, 30% C 2p"], [14.3, 27.1, 2, "55% C 2p, 31% H 1s"], [15.5, 32.0, 2, "36% N 2p, 32% C 2p"], [20.8, 44.3, 2, "34% H 1s, 26% C 2s"], [23.9, 119.3, 10, "98% In 4d"], [26.1, 49.9, 2, "46% N 2s"], [84.3, 89.8, 6, "100% In 4p", "DFT's"], [127.5, 60.5, 2, "100% In 4s", "DFT's"], [279.6, 435.6, 2, "99% C 1s", "DFT's"], [390.7, 601.4, 2, "100% N 1s", "DFT's"]], "BEB_cross_section_Å²": {"10 eV": 0.677, "12 eV": 1.45, "15 eV": 2.74, "20 eV": 4.95, "30 eV": 7.92, "50 eV": 10.4, "70 eV": 10.9, "100 eV": 10.5, "200 eV": 8.49, "500 eV": 5.12, "1000 eV": 3.16}, "its_peak": {"eV": 72, "Å²": 10.9}, "BEB_rate_coefficient_for_Maxwellian_electrons_m³_per_s": {"kT = 2 eV": 7.4e-16, "kT = 3 eV": 4.2e-15, "kT = 5 eV": 2.1e-14, "kT = 10 eV": 8.7e-14}, "agreement": "Its first level, at 8.08 eV, is 3% above ωB97M-V's vertical ionisation energy without its spin–orbit shift. Its peak is 5% above that on Hartree–Fock's levels, and its rate at kT = 3 eV is 13% below theirs."}, "in_ωB97M-V": {"dipole_moment_D": 0.28, "mean_polarisability_Å³": 10.5}, "atoms_in_ωB97X-D3(BJ)_Å": "In 0.000 0.000 0.000; C -0.505 1.173 -2.862; N -1.048 0.444 -1.728; H -0.500 0.584 -3.789; H 0.538 1.449 -2.662; H -1.042 2.109 -3.068; H -2.010 0.177 -1.884", "run_times": ["ωB97X-D3(BJ) relaxations of a neutral species, with its vibrations, and its single points in four functionals and with spin–orbit coupling, and its ions at that structure, its Hartree–Fock orbitals and its dipole in small fields, in PySCF (7 atoms): 266 s on 4 vCPUs (AMD EPYC).", "ωB97X-D3(BJ) single points of a neutral and its cation, with the neutral's Hartree–Fock orbitals and G0W0 levels, in PySCF (7 atoms): 15 s on 4 vCPUs (AMD EPYC)."]}